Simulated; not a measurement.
{"material": "amorphous SiO₂/largely crystalline HfO₂ with an oxide layer of 75% Na and 25% Ti", "family": "dipole layers between amorphous silica and largely crystalline hafnia", "design": {"dopant": "Ti", "codopant": "Na", "share": 75}, "added_cations_1e14_per_cm2": {"Na": 5.44, "Ti": 1.81}, "method": "Learned potentials made this structure. NEP89 quenched the two films, and PET-MAD relaxed them, and then, with every mass set to 25 u, melted the middle of the stack at 5000 K, held it at 3200 K for 4.5 ps, cooled it to 1400 K in 9 ps and then to 100 K, and relaxed it. r²SCAN at 500 eV (PAW, Γ point, dipole correction) then relaxed it for up to 12 steps, towards 0.12 eV/Å. Atoms tagged 0 stayed where the potentials put them, and those tagged 2 moved as one body. The undoped stacks' and crystalline oxides' values were calculated beforehand in the DFT code, with the same PAW files. A threshold shift is the vacuum step of a blank, which is the same stack with a layer of HfO₂, less this stack's.", "check_against_measurements": "This method missed its check: for six elements, differences between mean shifts were 0.32 V off, where 0.25 was allowed and predicting no change gives 0.44. That supports a large change's direction, and not its size. The other quantities are unchecked. No measured shift was compared for Na. Measured with Ti alone, in other stacks: about +0.25 V for 1 nm of its oxide (Maeng et al., Applied Physics Letters 96, 082905, 2010).", "limits": "There is no silicon channel, gate metal or fixed charge, and the layer was put at the interface by hand. The potentials have no explicit long-range electrostatics. PET-MAD's energies favour large dipoles more than r²SCAN's do, so it probably exaggerates differences between layers. The slab's free faces can set its gap. The melt's height is fixed by an assumed volume for each oxide, which the added thickness mostly repeats.", "note": "This is one small glass. Its step scatters from glass to glass by 0.6 to 1.2 V, depending on the layer, so only the mean of many is a prediction. A state's shares are as the DFT code divides it among the atoms, and another division would give other shares.", "zero_of_the_shifts": "The blank only adds HfO₂ to HfO₂, which should shift nothing, yet its vacuum step lies 0.26 ± 0.05 V from that of the stack with no layer, for an unknown cause. So the zero of these shifts is unsure by about that much, and those from the blank were mostly more negative than the measured ones.", "threshold_shift_of_all_cells_V": {"mean": -1.309, "standard_error": 0.075, "cells": 128, "mean_from_the_stack_with_no_layer": -1.045}, "r2SCAN": {"vacuum_step_hafnia_less_silica_eV": -1.262, "slab_gap_eV": 3.359, "highest_filled_state_shares": {"Si": 0.0, "O": 0.94, "Hf": 0.04, "Na": 0.01, "Ti": 0.01}, "lowest_empty_state_shares": {"Si": 0.0, "O": 0.21, "Hf": 0.05, "Na": 0.01, "Ti": 0.74}, "threshold_shift_V": -0.211, "largest_force_left_eV_per_angstrom": 0.114, "dopants": {"Na": {"effective_coordination_number": 3.83, "oxygen_bond_angstrom": 2.376, "share_of_its_oxygens_on_Si": 0.55, "share_of_its_oxygens_on_Hf": 0.55}, "Ti": {"effective_coordination_number": 4.48, "oxygen_bond_angstrom": 1.908, "share_of_its_oxygens_on_Si": 0.09, "share_of_its_oxygens_on_Hf": 0.82}}, "Si_O_Si_bridges": 44, "oxygens_on_one_Si": 8, "O_O_bonds": 0}, "structure_from_the_learned_potentials": {"cell_angstrom": [10.5, 10.5, 28.0], "elements": "Si Si O O O O O Si O O Si O O O Si O O O Si O O Si Si O O O O Si O O O O Si O Si O Si O Si O O O O O Si O Si Si Si O O Si Si O O O O O O Si O O O O O Si O Si Si O Si O O O O Hf O Hf Hf Hf O O O O O O Hf Hf Hf O O O Hf Hf Hf O O O O O Hf O O O O Hf Hf O O Hf O Hf O O O Hf Hf O O O Hf Hf O O Hf O Hf Hf O Hf O Hf O O O O O O O O O O O O Na O Na O Ti O Ti Na O Na O O Na Na O", "tags": "000111010100000011001001000110110001111011011111100000000101101100010110222122122112112112122112112122221111222212121212121111222122111111112222111111111111111", "positions_angstrom": [[7.484, 8.54, 6.223], [7.099, 0.85, 6.212], [1.597, 6.34, 5.881], [5.74, 0.626, 12.207], [7.09, 2.413, 10.848], [8.256, 10.468, 11.504], [4.735, 9.194, 8.89], [2.076, 9.608, 13.736], [6.748, 2.186, 5.345], [0.168, 0.678, 10.984], [2.865, 2.581, 6.348], [6.34, 3.605, 7.456], [8.898, 7.745, 6.27], [1.711, 3.65, 5.911], [1.023, 4.974, 6.522], [5.766, 0.5, 7.111], [2.969, 4.194, 12.803], [7.757, 4.525, 12.167], [5.43, 6.338, 5.987], [4.28, 2.982, 5.708], [6.568, 4.821, 9.8], [6.027, 9.98, 8.362], [9.657, 0.68, 8.042], [9.888, 3.295, 11.272], [5.428, 6.012, 7.602], [2.886, 7.628, 7.838], [1.308, 4.886, 8.124], [3.75, 4.878, 11.535], [1.262, 6.648, 10.578], [9.919, 5.189, 6.331], [6.569, 0.265, 9.627], [1.872, 8.217, 12.762], [6.574, 5.019, 8.239], [10.076, 2.051, 8.836], [5.82, 3.424, 5.915], [1.636, 2.765, 10.089], [6.863, 0.808, 11.131], [3.628, 6.516, 11.625], [2.36, 7.54, 11.367], [6.456, 7.503, 5.557], [3.236, 2.922, 15.229], [9.343, 5.8, 10.52], [7.07, 8.876, 7.771], [3.157, 0.039, 13.085], [6.665, 3.933, 11.137], [5.195, 4.153, 11.778], [9.368, 4.776, 11.833], [3.356, 4.358, 14.443], [9.555, 9.99, 10.665], [3.097, 2.569, 7.948], [2.08, 8.963, 5.752], [1.762, 10.338, 6.582], [2.645, 7.499, 6.233], [8.332, 1.097, 7.232], [2.472, 10.2, 8.026], [7.482, 9.965, 5.411], [10.321, 6.966, 8.281], [2.72, 8.732, 10.31], [4.007, 6.961, 5.544], [10.294, 6.978, 9.962], [2.29, 5.42, 15.077], [2.395, 1.121, 5.827], [9.339, 10.008, 9.065], [3.346, 4.508, 9.974], [0.201, 0.15, 6.911], [9.241, 6.435, 7.16], [7.943, 5.784, 7.851], [0.137, 2.207, 10.361], [3.154, 8.936, 8.76], [9.922, 8.394, 10.815], [2.319, 3.736, 8.957], [5.884, 4.93, 5.259], [5.575, 4.047, 20.724], [5.577, 7.548, 20.718], [8.102, 0.554, 20.919], [0.22, 7.404, 18.619], [8.1, 7.552, 20.916], [4.318, 0.547, 22.302], [5.268, 0.548, 18.536], [9.568, 4.05, 22.314], [2.848, 7.544, 20.909], [3.762, 0.704, 16.996], [4.259, 6.779, 17.078], [0.328, 0.56, 20.72], [0.565, 10.211, 13.968], [8.672, 4.143, 17.38], [4.32, 4.045, 22.307], [9.935, 0.454, 15.456], [2.515, 9.548, 17.146], [5.608, 2.3, 22.682], [3.768, 4.351, 17.648], [0.324, 4.048, 20.731], [9.568, 7.551, 22.303], [8.232, 6.158, 17.39], [10.389, 4.251, 18.596], [3.169, 2.293, 22.736], [1.75, 7.678, 17.273], [8.633, 9.516, 15.266], [0.36, 9.302, 22.665], [9.118, 0.333, 17.473], [1.737, 9.298, 21.197], [0.326, 7.546, 20.72], [2.852, 0.551, 20.911], [3.17, 9.296, 22.723], [10.344, 6.023, 17.003], [0.168, 0.802, 18.694], [5.549, 3.845, 18.538], [6.498, 5.776, 18.86], [8.419, 5.806, 22.735], [9.572, 0.552, 22.305], [5.579, 0.558, 20.722], [1.733, 2.298, 21.21], [6.6, 7.712, 17.012], [5.608, 9.299, 22.669], [1.594, 2.197, 19.037], [6.984, 5.8, 21.207], [2.833, 2.553, 17.302], [8.1, 4.051, 20.928], [4.837, 5.013, 14.63], [3.17, 5.8, 22.733], [5.353, 7.65, 18.581], [6.987, 9.302, 21.206], [9.46, 2.409, 18.785], [7.392, 5.877, 15.584], [7.694, 9.439, 17.013], [8.854, 2.122, 15.577], [4.317, 7.545, 22.297], [1.732, 5.795, 21.21], [8.421, 9.301, 22.734], [2.357, 5.76, 17.037], [0.359, 5.802, 22.681], [6.984, 2.302, 21.212], [4.08, 9.239, 18.525], [1.102, 0.615, 16.801], [6.637, 9.328, 19.035], [4.258, 2.281, 18.848], [1.53, 5.74, 19.072], [6.517, 0.57, 16.964], [9.009, 8.115, 17.87], [1.166, 9.425, 18.971], [8.421, 2.3, 22.741], [5.608, 5.799, 22.674], [0.36, 2.297, 22.684], [2.849, 4.047, 20.925], [7.0, 3.927, 14.562], [1.253, 3.863, 17.082], [10.492, 4.535, 15.134], [10.072, 5.353, 13.102], [7.992, 2.385, 17.31], [5.502, 7.844, 14.414], [5.614, 6.577, 15.486], [10.114, 7.564, 13.618], [2.597, 9.161, 15.222], [3.634, 1.621, 11.726], [6.81, 2.218, 19.073], [9.33, 5.871, 19.245], [4.513, 0.903, 14.753], [4.979, 9.093, 12.675], [6.415, 3.284, 16.841]]}, "structure_after_r2SCAN": {"cell_angstrom": [10.5, 10.5, 28.0], "elements": "Si Si O O O O O Si O O Si O O O Si O O O Si O O Si Si O O O O Si O O O O Si O Si O Si O Si O O O O O Si O Si Si Si O O Si Si O O O O O O Si O O O O O Si O Si Si O Si O O O O Hf O Hf Hf Hf O O O O O O Hf Hf Hf O O O Hf Hf Hf O O O O O Hf O O O O Hf Hf O O Hf O Hf O O O Hf Hf O O O Hf Hf O O Hf O Hf Hf O Hf O Hf O O O O O O O O O O O O Na O Na O Ti O Ti Na O Na O O Na Na O", "tags": "000111010100000011001001000110110001111011011111100000000101101100010110222122122112112112122112112122221111222212121212121111222122111111112222111111111111111", "positions_angstrom": [[7.484, 8.54, 6.223], [7.099, 0.85, 6.212], [1.597, 6.34, 5.881], [5.785, 0.609, 12.237], [7.109, 2.369, 10.78], [8.3, 10.457, 11.51], [4.735, 9.194, 8.89], [2.015, 9.434, 13.487], [6.748, 2.186, 5.345], [0.206, 0.674, 10.945], [2.865, 2.581, 6.348], [6.34, 3.605, 7.456], [8.898, 7.745, 6.27], [1.711, 3.65, 5.911], [1.023, 4.974, 6.522], [5.766, 0.5, 7.111], [2.878, 3.937, 12.519], [7.746, 4.471, 12.118], [5.43, 6.338, 5.987], [4.28, 2.982, 5.708], [6.555, 4.828, 9.794], [6.027, 9.98, 8.362], [9.657, 0.68, 8.042], [9.885, 3.292, 11.238], [5.428, 6.012, 7.602], [2.886, 7.628, 7.838], [1.308, 4.886, 8.124], [3.759, 4.755, 11.413], [1.252, 6.509, 10.473], [9.919, 5.189, 6.331], [6.582, 0.202, 9.654], [1.778, 8.015, 12.628], [6.574, 5.019, 8.239], [10.076, 2.051, 8.836], [5.82, 3.424, 5.915], [1.641, 2.786, 10.068], [6.896, 0.777, 11.142], [3.619, 6.38, 11.564], [2.346, 7.38, 11.27], [6.456, 7.503, 5.557], [3.106, 2.62, 14.903], [9.276, 5.796, 10.454], [7.07, 8.876, 7.771], [3.121, -0.168, 12.83], [6.669, 3.878, 11.083], [5.191, 4.024, 11.71], [9.34, 4.773, 11.76], [3.212, 4.069, 14.162], [9.598, 9.974, 10.661], [3.097, 2.569, 7.948], [2.08, 8.963, 5.752], [1.762, 10.338, 6.582], [2.645, 7.499, 6.233], [8.332, 1.097, 7.232], [2.472, 10.2, 8.026], [7.482, 9.965, 5.411], [10.321, 6.966, 8.281], [2.722, 8.627, 10.282], [4.007, 6.961, 5.544], [10.284, 6.947, 9.943], [2.113, 5.102, 14.756], [2.395, 1.121, 5.827], [9.341, 10.009, 9.066], [3.429, 4.474, 9.834], [0.201, 0.15, 6.911], [9.241, 6.435, 7.16], [7.943, 5.784, 7.851], [0.155, 2.207, 10.347], [3.154, 8.936, 8.76], [9.975, 8.377, 10.787], [2.317, 3.729, 8.92], [5.884, 4.93, 5.259], [5.374, 3.726, 20.327], [5.377, 7.227, 20.32], [7.902, 0.233, 20.521], [0.018, 7.112, 18.229], [7.899, 7.231, 20.518], [4.118, 0.226, 21.904], [5.086, 0.239, 18.144], [9.368, 3.729, 21.916], [2.648, 7.223, 20.511], [3.548, 0.414, 16.687], [4.082, 6.505, 16.707], [0.127, 0.239, 20.323], [0.498, 10.052, 13.66], [8.48, 3.841, 16.993], [4.119, 3.724, 21.91], [9.764, 0.204, 15.089], [2.326, 9.255, 16.852], [5.408, 1.978, 22.284], [3.602, 4.068, 17.29], [0.123, 3.726, 20.333], [9.368, 7.23, 21.905], [8.045, 5.863, 17.016], [10.195, 3.954, 18.215], [2.968, 1.972, 22.339], [1.555, 7.382, 16.892], [8.542, 9.195, 14.868], [0.159, 8.981, 22.267], [8.858, 0.077, 17.088], [1.536, 8.977, 20.8], [0.126, 7.225, 20.322], [2.652, 0.229, 20.514], [2.969, 8.974, 22.325], [10.154, 5.724, 16.633], [-0.059, 0.5, 18.315], [5.375, 3.542, 18.144], [6.314, 5.468, 18.478], [8.218, 5.484, 22.338], [9.371, 0.23, 21.908], [5.378, 0.236, 20.325], [1.532, 1.976, 20.813], [6.425, 7.403, 16.629], [5.407, 8.977, 22.272], [1.395, 1.857, 18.658], [6.784, 5.479, 20.809], [2.658, 2.263, 16.964], [7.899, 3.73, 20.53], [4.671, 4.751, 14.342], [2.969, 5.479, 22.336], [5.181, 7.352, 18.197], [6.786, 8.981, 20.808], [9.267, 2.115, 18.41], [7.217, 5.57, 15.215], [7.507, 9.133, 16.573], [8.682, 1.854, 15.184], [4.116, 7.224, 21.899], [1.531, 5.474, 20.812], [8.22, 8.98, 22.336], [2.186, 5.478, 16.69], [0.158, 5.481, 22.284], [6.784, 1.98, 20.815], [3.902, 8.928, 18.186], [0.88, 0.3, 16.454], [6.469, 9.028, 18.628], [4.093, 1.99, 18.481], [1.336, 5.437, 18.686], [6.259, 0.202, 16.502], [8.828, 7.829, 17.457], [0.954, 9.112, 18.602], [8.22, 1.979, 22.343], [5.407, 5.478, 22.276], [0.16, 1.976, 22.287], [2.648, 3.725, 20.527], [6.806, 3.594, 14.277], [1.074, 3.56, 16.728], [10.324, 4.238, 14.842], [10.056, 5.373, 12.998], [7.825, 2.087, 16.935], [5.43, 7.602, 14.03], [5.48, 6.326, 15.111], [9.953, 7.537, 13.557], [2.504, 8.936, 14.951], [3.624, 1.588, 11.694], [6.631, 1.885, 18.664], [9.134, 5.571, 18.858], [4.55, 0.621, 14.536], [4.97, 8.983, 12.355], [6.22, 2.946, 16.449]]}, "run_times": ["melt and quench of 2 cells with the learned potential PET-MAD, 64 runs (159 atoms): 2,550 to 6,234 s each on 4 vCPUs (AMD EPYC, Intel Xeon).", "r²SCAN relaxation, 128 runs (159 atoms): 99 to 938 s each on 16 vCPUs (AMD EPYC, Intel Xeon).", "HSE06 single point, 4 runs (159 atoms): 542 to 815 s each on 16 vCPUs (AMD EPYC, Intel Xeon)."]}